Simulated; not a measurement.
{"reaction": "SiMe3(NEt2) → SiMe2(NEt2) + Me", "what": "Loss of Me from (diethylamino)trimethylsilane as a radical, in the gas", "ligands": {"Me": "methyl", "NEt2": "diethylamido"}, "about": "Each species is calculated as one uncharged molecule in vacuum, in its lowest form found, whatever its form in a real solid, liquid or vapour. Molecules are chosen to fill series, and some have never been made.", "series": ["Loss of Me from MMe3(NEt2) as a radical, in the gas", "Loss of X from Si(NEt2)X3 as a radical, in the gas", "Loss of Me from SiMe3Z as a radical, in the gas"], "method": {"program": "The DFT code, in Gaussian basis sets, with all electrons and scalar relativity (X2C).", "structures": "Shapes, conformers and spins were searched with the learned potential OrbMol-v2. The lowest few of each spin were then relaxed in PBE0-D3(BJ), which also gave the harmonic vibrations. That used x2c-TZVPPall on C and H, and the energies' basis on other atoms.", "energies": "Single points on those structures, each with a search for lower electronic states, in x2c-TZVPPall (quadruple zeta from K on) with added diffuse functions, and with no counterpoise correction. Open shells are unrestricted, and so is a singlet where that lowers it. Each species has the spin that is lowest in ωB97M-V, which is the main method. ωB97M(2) is a double hybrid.", "CCSD(T)": "On restricted Hartree–Fock orbitals, in x2c-TZVPPall, plus MP2's change on going to x2c-QZVPPall with added diffuse functions. Hf to Hg instead have cc-pwCVTZ-PP and cc-pwCVQZ-PP, with core potentials. The valence is correlated, with any shells just under it, and the rest is frozen. It isn't extrapolated to a complete basis.", "thermal_terms": "An ideal gas at 1 bar, of rigid rotors with PBE0-D3(BJ)'s unscaled harmonic vibrations. The entropy of modes under about 100 cm⁻¹ is damped by Grimme's formula. Only one conformer counts, so entropies and free energies of floppy molecules are rough. All the methods share these terms, and the spin–orbit shift.", "charges_and_bond_orders": "Intrinsic charges and spin populations come from the DFT code's own form of intrinsic atomic orbitals, and bond orders are Wiberg–Mayer indices in similar orbitals.", "spin_orbit_coupling": "Only degenerate radicals' first-order lowering is counted, from their PBE0 orbitals, or for a free atom from the DFT code's built-in PBE atom."}, "check_against_measurements": "On 36 measured main-group bond enthalpies (nearly all to H, halogens or alkyls, and none of them to Ga or In), ωB97M-V is off by a mean of 10 kJ/mol (3.1%), and passes the marks that were set beforehand. Its changes between like molecules are 18% off, and 40 of the 40 clear ones have the right sign. The other methods' mean errors are PBE0-D3(BJ) 4.7% on 39, r²SCAN-D4 5.4% on 39, ωB97M(2) 3.3%, CCSD(T) 3.3% on 38. Cases that the two ωB97M functionals were probably fitted to don't count for those.", "check_of_the_search": "Of 139 random reactions that were searched again, with 2.5 times the effort and other random starts, 0 of 263 species and 2 of 32 saddles came out over 4 kJ/mol lower. The largest fall in a barrier was 41 kJ/mol (13%). The reaction enthalpies moved by a mean of 0.1 kJ/mol (0.04%). That leaves out 1 whose repeat hadn't ended.", "products_less_reactants": {"enthalpy_at_298_K_kJ_per_mol": {"ωB97M-V": 387.9, "PBE0-D3(BJ)": 364.2, "r²SCAN-D4": 346.9, "ωB97M(2)": 384.7, "CCSD(T)": 376.1}, "agreement": "The 5 values agree on its sign. They span 41 kJ/mol, or 11% of ωB97M-V's.", "its_parts_kJ_per_mol": {"ωB97M-V electronic energy": 402.3, "spin–orbit shift": 0.0, "PBE0-D3(BJ) zero-point energy": -19.6, "heating to 298 K": 5.1}, "PBE0-D3(BJ)_entropy_at_298_K_J_per_mol_K": 165, "ωB97M-V_Gibbs_energy_at_1_bar_kJ_per_mol": {"298 K": 339, "500 K": 305, "700 K": 271}, "D3(BJ)_dispersion's_part_of_PBE0's_value_kJ_per_mol": 9.8}, "the_broken_bond_in_PBE0-D3(BJ)": {"ligand": "Me", "distances_Å": {"Si–C": 1.878}, "bond_order": 0.84, "relaxed_force_constant_N_per_m": 275, "ligand's_intrinsic_charge_e": -0.32, "ligand's_Bader_charge_e": -0.72, "electronic_energy_to_part_the_unrelaxed_fragments_kJ_per_mol": 416, "their_relaxation_afterwards_kJ_per_mol": {"the rest": -1, "the ligand": -37}}, "ceilings_on_the_rate": {"method": "A rough ceiling, as no path was searched: the equilibrium constant, times the rate at which the two products would rejoin if every collision of hard spheres 5 Å across did so, and at most kT/h. A barrier to rejoining, a change of spin or the need to line up makes the real rate lower, perhaps by powers of ten. It's the forward rate alone, in the high-pressure limit, so a small molecule at a reactor's pressure can be far slower, and a surface far faster. The rates aren't checked against measurements, and an error of 10 kJ/mol changes one 8-fold at 300 °C. The methods share their entropies, whose error can be tenfold too, and isn't in the spread.", "200 °C": {"log10_of_the_rate_per_s": {"ωB97M-V": -24.1, "PBE0-D3(BJ)": -21.5, "r²SCAN-D4": -19.6, "ωB97M(2)": -23.8, "CCSD(T)": -22.8}, "spread_across_methods_in_powers_of_ten": 4.5, "in_ωB97M-V": {"set_by": "the products' parting", "ΔH_kJ_per_mol": 388, "log10_of_the_prefactor_of_exp(−ΔH/RT)_per_s": 18.7}}, "300 °C": {"log10_of_the_rate_per_s": {"ωB97M-V": -16.7, "PBE0-D3(BJ)": -14.5, "r²SCAN-D4": -13.0, "ωB97M(2)": -16.4, "CCSD(T)": -15.6}, "spread_across_methods_in_powers_of_ten": 3.7, "in_ωB97M-V": {"set_by": "the products' parting", "ΔH_kJ_per_mol": 388, "log10_of_the_prefactor_of_exp(−ΔH/RT)_per_s": 18.6}}, "400 °C": {"log10_of_the_rate_per_s": {"ωB97M-V": -11.5, "PBE0-D3(BJ)": -9.6, "r²SCAN-D4": -8.3, "ωB97M(2)": -11.2, "CCSD(T)": -10.6}, "spread_across_methods_in_powers_of_ten": 3.2, "in_ωB97M-V": {"set_by": "the products' parting", "ΔH_kJ_per_mol": 387, "log10_of_the_prefactor_of_exp(−ΔH/RT)_per_s": 18.6}}}, "species": [{"species": "SiMe3(NEt2)", "name": "(diethylamino)trimethylsilane", "formula": "C7H19NSi", "spin": "singlet", "starts_relaxed": {"by the learned potential": 36, "by DFT, until clearly higher": 3}, "in_PBE0-D3(BJ)": {"bonds_to_the_centre": [{"ligand": "Me", "count": 3, "distances_Å": {"Si–C": 1.878}, "bond_order": 0.84, "relaxed_force_constant_N_per_m": 275, "ligand's_intrinsic_charge_e": -0.32}, {"ligand": "NEt2", "count": 1, "distances_Å": {"Si–N": 1.729}, "bond_order": 0.85, "relaxed_force_constant_N_per_m": 401, "ligand's_intrinsic_charge_e": -0.35}], "angles_degrees": {"C–Si–C": [108, 109, 110], "C–Si–N": [109, 112]}, "centre's_charge_e": {"intrinsic": 1.28, "Bader": 2.94}, "dipole_moment_D": 0.32, "highest_filled_level_eV": -5.93, "orbital_gap_eV": 5.69, "zero_point_energy_kJ_per_mol": 656.9, "entropy_at_298_K_J_per_mol_K": 484, "strongest_harmonic_infrared_bands_[cm⁻¹,km/mol]": [[852, 158], [862, 114], [1224, 86], [1270, 104], [3120, 133]], "atoms_Å": "Si 0.000 0.000 0.000; C -1.567 -0.393 -0.958; H -1.468 -0.116 -2.010; H -2.422 0.154 -0.552; H -1.801 -1.460 -0.919; C 1.383 -1.047 -0.708; H 1.594 -0.787 -1.748; H 2.304 -0.913 -0.137; H 1.117 -2.107 -0.684; C -0.265 -0.419 1.804; H 0.626 -0.212 2.400; H -0.492 -1.484 1.901; H -1.101 0.134 2.236; C 2.299 2.632 -1.448; C 0.838 2.213 -1.400; N 0.438 1.669 -0.117; C 0.115 2.653 0.892; C -1.288 3.236 0.775; H 2.551 3.064 -2.420; H 2.521 3.380 -0.684; H 2.948 1.773 -1.272; H 0.201 3.066 -1.668; H 0.658 1.465 -2.179; H 0.235 2.204 1.881; H 0.849 3.466 0.848; H -1.451 3.683 -0.207; H -2.042 2.458 0.915; H -1.456 4.010 1.528"}}, {"species": "SiMe2(NEt2)", "name": "(diethylamido)dimethylsilicon", "formula": "C6H16NSi", "spin": "doublet", "⟨S²⟩_in_ωB97M-V": 0.752, "starts_relaxed": {"by the learned potential": 32, "by DFT, until clearly higher": 3}, "in_PBE0-D3(BJ)": {"bonds_to_the_centre": [{"ligand": "Me", "count": 2, "distances_Å": {"Si–C": 1.883}, "bond_order": 0.92, "relaxed_force_constant_N_per_m": 262, "ligand's_intrinsic_charge_e": -0.28}, {"ligand": "NEt2", "count": 1, "distances_Å": {"Si–N": 1.732}, "bond_order": 0.97, "relaxed_force_constant_N_per_m": 394, "ligand's_intrinsic_charge_e": -0.29}], "angles_degrees": {"C–Si–C": [110], "C–Si–N": [109]}, "centre's_charge_e": {"intrinsic": 0.86, "Bader": 2.13}, "centre's_intrinsic_spin_population": 0.74, "dipole_moment_D": 1.12, "highest_filled_level_eV": -4.55, "orbital_gap_eV": 3.32, "zero_point_energy_kJ_per_mol": 559.1, "entropy_at_298_K_J_per_mol_K": 455, "strongest_harmonic_infrared_bands_[cm⁻¹,km/mol]": [[1058, 79], [1216, 73], [1402, 69], [3120, 78], [3128, 64]], "atoms_Å": "Si 0.000 0.000 0.000; C 1.559 -1.040 -0.175; H 1.761 -1.637 0.715; H 2.426 -0.398 -0.363; H 1.452 -1.728 -1.016; C -0.248 1.056 -1.535; H 0.571 1.773 -1.655; H -1.189 1.607 -1.514; H -0.264 0.410 -2.416; C 2.010 1.079 3.027; C 0.651 0.525 2.635; N 0.174 1.048 1.367; C -0.496 2.331 1.453; C -1.946 2.249 1.907; H 2.762 0.803 2.287; H 1.990 2.168 3.095; H 2.323 0.690 4.000; H -0.079 0.736 3.426; H 0.708 -0.565 2.574; H -0.448 2.821 0.477; H 0.068 2.976 2.137; H -2.031 1.765 2.882; H -2.387 3.245 1.988; H -2.537 1.668 1.196"}}, {"species": "Me", "name": "methyl radical", "formula": "CH3", "smiles": "[CH3]", "spin": "doublet", "⟨S²⟩_in_ωB97M-V": 0.753}], "run_times": ["search over shapes, conformers and spins, with the learned potential OrbMol-v2, 3 runs (4 to 28 atoms): 14 to 102 s each on 4 vCPUs (AMD EPYC, Intel Xeon).", "PBE0-D3(BJ) relaxations and vibrations, in the DFT code, 2 runs (24 to 28 atoms): 122 to 139 s each on 8 vCPUs (AMD EPYC).", "single points in four functionals, with PBE0's charges and bond orders, in the DFT code, 2 runs (24 to 28 atoms): 66 to 122 s each on 8 vCPUs (AMD EPYC).", "PBE0-D3(BJ) relaxations and vibrations, in the DFT code (4 atoms): 14 s on 4 vCPUs (Intel Xeon).", "single points in four functionals, with PBE0's charges and bond orders, in the DFT code (4 atoms): 15 s on 4 vCPUs (AMD EPYC).", "CCSD(T) in a triple-zeta basis, and MP2 in a quadruple-zeta one, in the DFT code, 2 runs (24 to 28 atoms): 23 to 42 s each on one H200.", "CCSD(T) in a triple-zeta basis, and MP2 in a quadruple-zeta one, in the DFT code (4 atoms): 4 s on 4 vCPUs (AMD EPYC).", "PBE0-D3(BJ) single points of the two unrelaxed fragments, in the DFT code (24 atoms): 7 s on 8 vCPUs (AMD EPYC)."]}